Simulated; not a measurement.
{"what": "The passage of one Hf atom through monolayer 1T-SnS₂ with one S vacancy in the upper face.", "series": ["Metals through monolayer 1T-SnS₂ with one S vacancy in the upper face (the metal changes)", "Hf through openings in monolayer 1T-SnS₂ (the opening changes)", "Hf through sheets with one chalcogen vacancy in the upper face (the sheet changes)"], "method": "Plane-wave PAW DFT in our DFT code, with a smooth cutoff about 330 eV, Gaussian smearing of 0.01 eV, a dipole correction and a search for lower electronic states at each minimum and top. Structures, and every value that names no other method, are from r²SCAN+rVV10 on Γ alone, at its own lattice constant. The values of HSE06+rVV10, rev-vdW-DF2, RPBE are single points at those structures, and not their own minima or saddles. HSE06's rVV10 has our DFT code's own fitted damping. RPBE has no dispersion. Each value under energies includes the change that r²SCAN+rVV10 gave on a Γ-centred 3×3 k-mesh. The periodic cell is neutral, with one guest, and the sheet free-standing, with no substrate, metal film or field. Energies are static, with no zero-point or thermal terms, and with collinear spin and no spin–orbit coupling.", "search": "The learned potential PET-MAD-S 1.6 proposed the structures: it dropped the atom on up to ten spots of each face (or of one, where they're alike) and put it at 16 random places in the sheet, all within 2.7 Å of the defect's middle, and relaxed 15 ways through, of which 3 had their minima relaxed in DFT. The minima and tops given here were then relaxed in r²SCAN+rVV10, with every atom free and the cell fixed, the tops by a climbing elastic band. The atom was also dropped into the widest channel in r²SCAN+rVV10 itself. The path is the lowest over all those hops, which may be joined through copies by symmetry. Hops that looked far lower than the highest weren't climbed. No path was tried on which the atom stays behind in place of one of the sheet's, so a lower route may exist.", "lab_check": "The barriers are unchecked, as we found no measured one for a metal's passage through a known opening. Against related measurements, mostly on supported sheets or bulk crystals, r²SCAN+rVV10 missed two of our marks. Taking a top under the free atom's energy plus 0.3 eV as passable, it gave 4 of 5 reported outcomes (3 of them inferred with DFT's help), but not the only one that was blocked, Au at bilayer silica. For K on graphene it gave a binding 46% (0.46 eV) stronger, and a height just over 7% lower, than those on graphite, against marks of 25% and 7%. It met our marks on 6 bond lengths in graphene's holes (1.2% off on average; 4 are EXAFS fits of N-doped carbon powders) and on adatoms' sites and magnetism (5 of 6 right, but not Co's site).", "known_errors": "The search can miss a lower path or minimum. A second one, with other random starts and twice the effort, moved 5 of 58 random cases' barriers by over 0.1 eV: one down by 0.4 eV (53%), and four up by 8 to 14%. Another learned potential led DFT to a barrier over 0.1 eV lower in 2 of 27 (by 4 to 5%), and to such a deeper minimum in 1 of 28 (by 7% of its binding). Cells about twice as large moved 10 barriers by 0.05 eV on average (1.5% of their mean, but 45% of the smallest), and their binding energies by up to 7%, though the cases that depend most on the k-mesh weren't among them. In 4 cases VASP, on the same structures, differed by up to 0.02 eV in the barrier (at most 8%) and up to 0.13 eV in the binding energy (29% of that one).", "definitions": "A minimum counts if the guest has pulled none of the sheet's atoms from its place and lies within 3.5 Å of the defect's axis, or else only where no other was found. A landing is the lowest such one that an atom dropped from that side relaxed into, which can lie within the sheet, or at which the proposed paths stopped at over 2.0 Å from the middle on that side, if the way from there has the same top. A barrier is the path's top over that landing, so it leaves out the energy to get away again afterwards. The binding energy is the free atom's and the empty sheet's, less that of the deepest minimum that counts, which needn't lie on the path. A height is over the sheet's middle plane, as that lies about the atom. The solid metal is hcp Hf. An atom is out of its place if it has lost over half of its bonds or, except at a landing, if the guest has taken its site. Such exchanges weren't searched for, and can lie much deeper.", "doubts": ["Some of these results are doubtful; see the notes after them."], "empty_sheet": {"cell": "Sn16S31", "unstrained_lattice_constant_A": 3.655, "faces_are_alike": false, "widest_straight_channel_radius_to_the_nuclei_A": 1.97, "cell_moment_muB": {"r²SCAN+rVV10": 0.0, "HSE06+rVV10": 0.0, "rev-vdW-DF2": 0.0, "RPBE": 0.0}, "highest_filled_and_lowest_empty_level_from_the_upper_vacuum_eV": {"r²SCAN+rVV10": [-6.21, -5.1], "HSE06+rVV10": [-6.47, -4.92]}, "about": "This is the lowest form that was found from starts near the plain cut. One whose atoms have hopped to other sites could be lower.", "largest_move_as_the_opening_relaxed_A": 0.54}, "free_atom_moment_muB": {"r²SCAN+rVV10": 2.0, "HSE06+rVV10": 2.0, "rev-vdW-DF2": 2.0, "RPBE": 2.0}, "outcome": "A trap lies on the path, out of which the atom has to climb about 3.3 eV in r²SCAN+rVV10, more than the barrier from above. On the way from below the atom meets a trap, out of which it has to climb about 4.0 eV in r²SCAN+rVV10, more than the barrier from that side. The highest hop stays outside the sheet, on one face, so the crossing itself is easier than the barrier.", "energies": {"barrier_from_above_eV": {"r²SCAN+rVV10": 0.68, "HSE06+rVV10": 0.77, "rev-vdW-DF2": 0.54, "RPBE": 0.55}, "barrier_from_below_eV": {"r²SCAN+rVV10": 1.58, "HSE06+rVV10": 1.56, "rev-vdW-DF2": 1.48, "RPBE": 1.43}, "binding_energy_eV": {"r²SCAN+rVV10": 9.37, "HSE06+rVV10": 9.44, "rev-vdW-DF2": 9.03, "RPBE": 8.24}, "top_over_the_free_atom_eV": {"r²SCAN+rVV10": -6.15, "HSE06+rVV10": -6.01, "rev-vdW-DF2": -6.24, "RPBE": -5.5}, "top_over_the_deepest_minimum_eV": {"r²SCAN+rVV10": 3.22, "HSE06+rVV10": 3.43, "rev-vdW-DF2": 2.79, "RPBE": 2.74}, "deepest_minimum_over_the_solid_metal_eV": {"r²SCAN+rVV10": -2.68}, "top_over_the_solid_metal_eV": {"r²SCAN+rVV10": 0.54}, "deepest_minimum_over_an_adatom_on_the_perfect_sheet_eV": {"r²SCAN+rVV10": -2.77, "HSE06+rVV10": -3.08, "rev-vdW-DF2": -2.17, "RPBE": -2.25}, "top_over_an_adatom_on_the_perfect_sheet_eV": {"r²SCAN+rVV10": 0.46, "HSE06+rVV10": 0.34, "rev-vdW-DF2": 0.63, "RPBE": 0.49}}, "landing_from_below": {"nearest_neighbours_A": {"S": [2.37, 2.37, 2.39], "Sn": [2.81]}, "guest_hirshfeld_moment_muB": 0.0, "guest_bader_charge_e": 1.86, "sheet_bonds_opened": ["S–Sn from 2.64 to 3.67 Å", "S–Sn from 2.44 to 2.97 Å", "S–Sn from 2.44 to 2.97 Å"], "largest_move_of_a_sheet_atom_A": 0.75, "cell_moment_muB": {"r²SCAN+rVV10": 0.0, "HSE06+rVV10": 0.0, "rev-vdW-DF2": 0.0, "RPBE": 0.0}, "highest_filled_and_lowest_empty_level_from_the_upper_vacuum_eV": {"r²SCAN+rVV10": [-5.84, -5.08], "HSE06+rVV10": [-6.01, -4.94]}}, "deepest_minimum": {"nearest_neighbours_A": {"S": [2.42, 2.42, 2.42], "Sn": [2.84, 2.84, 2.84]}, "guest_hirshfeld_moment_muB": 0.0, "guest_bader_charge_e": 1.86, "sheet_bonds_opened": ["S–Sn from 2.44 to 3.18 Å", "S–Sn from 2.55 to 3.18 Å", "S–Sn from 2.55 to 3.18 Å", "S–Sn from 2.44 to 3.18 Å"], "largest_move_of_a_sheet_atom_A": 0.64, "cell_moment_muB": {"r²SCAN+rVV10": 0.0, "HSE06+rVV10": 0.0, "rev-vdW-DF2": 0.0, "RPBE": 0.0}, "highest_filled_and_lowest_empty_level_from_the_upper_vacuum_eV": {"r²SCAN+rVV10": [-6.34, -4.97], "HSE06+rVV10": [-6.59, -4.81]}}, "lower_minimum_with_an_atom_of_the_sheet_out_of_its_place": {"under_the_deepest_that_counts_eV": 1.06, "from_the_axis_A": 2.12, "nearest_neighbours_A": {"S": [2.44, 2.44, 2.5, 2.54, 2.72, 2.72]}, "sheet_bonds_opened": ["S–Sn from 2.63 to 6.40 Å", "S–Sn from 2.56 to 4.54 Å", "S–Sn from 2.54 to 5.21 Å", "S–Sn from 2.57 to 4.99 Å"], "sheet_bonds_made": ["S–Sn from 5.29 to 2.53 Å"]}, "structures": {"about": "Cartesian positions in Å, from r²SCAN+rVV10, of the guest and of 24 of the sheet's atoms about its way.", "cell": [[14.62, 0.0, 0.0], [-7.31, 12.662, 0.0], [0.0, 0.0, 17.0]], "empty": ["Sn -1.66 0.96 0.51", "S -1.89 -1.12 -1.50", "S -1.78 3.39 1.67", "S -3.45 1.99 -1.14", "Sn 1.84 -5.31 -0.04", "Sn -0.08 -2.30 -0.35", "S 1.70 -3.05 1.30", "S 0.00 -4.39 -1.63", "Sn 1.95 1.22 -0.35", "S 3.49 0.05 1.30", "S 1.73 -1.00 -1.58", "Sn -0.02 4.22 0.03", "S 1.86 3.09 1.40", "S 0.03 2.20 -1.50", "Sn 3.62 -2.09 -0.10", "S 3.64 -4.22 -1.51", "S 5.47 -1.04 -1.51", "S 3.81 2.20 -1.63", "S -3.83 -0.15 1.67", "Sn -1.86 -5.31 -0.01", "S 0.00 -6.31 1.44", "Sn -3.67 -2.10 0.03", "S -1.75 -3.16 1.40", "S -3.67 -4.22 -1.45"], "landing_from_below": ["Hf -1.84 1.06 -2.22", "Sn -1.35 0.78 0.53", "S -1.99 -1.29 -1.97", "S -1.72 3.15 1.43", "S -3.86 2.23 -1.71", "Sn 1.82 -5.26 0.08", "Sn -0.01 -2.08 0.09", "S 1.83 -3.18 1.58", "S 0.01 -4.17 -1.39", "Sn 1.80 1.05 0.10", "S 3.67 0.01 1.58", "S 1.89 -1.09 -1.41", "Sn 0.02 4.28 -0.08", "S 1.79 3.37 1.46", "S 0.12 2.37 -1.97", "Sn 3.62 -2.09 0.11", "S 3.63 -4.20 -1.38", "S 5.45 -1.05 -1.38", "S 3.62 2.08 -1.39", "S -3.59 -0.08 1.43", "Sn -1.84 -5.28 -0.03", "S -0.01 -6.36 1.48", "Sn -3.70 -2.16 -0.08", "S -2.02 -3.23 1.46", "S -3.70 -4.25 -1.53"], "deepest_minimum": ["Hf 0.00 0.00 -1.47", "Sn -1.94 1.12 0.27", "S -2.06 -1.19 -1.91", "S -1.78 3.28 1.51", "S -3.64 2.10 -1.35", "Sn 1.84 -5.30 0.03", "Sn 0.00 -2.24 0.27", "S 1.95 -3.19 1.51", "S 0.00 -4.20 -1.35", "Sn 1.94 1.12 0.28", "S 3.73 -0.10 1.52", "S 2.07 -1.19 -1.91", "Sn 0.00 4.22 -0.12", "S 1.78 3.28 1.52", "S 0.00 2.38 -1.91", "Sn 3.66 -2.11 -0.12", "S 3.65 -4.27 -1.48", "S 5.52 -1.02 -1.48", "S 3.64 2.10 -1.34", "S -3.73 -0.10 1.51", "Sn -1.84 -5.30 0.03", "S 0.00 -6.33 1.52", "Sn -3.66 -2.11 -0.13", "S -1.95 -3.18 1.51", "S -3.65 -4.27 -1.48"]}, "notes_on_the_results": {"doubts": ["The finer k-mesh moved r²SCAN+rVV10's barrier from 0.49 to 0.68 eV, so it probably depends on the cell's size too."]}, "run_times": ["relaxation with r²SCAN+rVV10 in our DFT code (3 atoms): 7 s on 8 vCPUs (AMD EPYC).", "starting structures, relaxed by the learned potential PET-MAD-S 1.6 (47 atoms): 28 s on 4 vCPUs (AMD EPYC).", "r²SCAN+rVV10 relaxations in our DFT code, with searches for lower electronic states, 29 runs (47 to 48 atoms): 24 to 876 s each on 16 vCPUs (AMD EPYC, Intel Xeon).", "a search for resting places and paths, by the learned potential PET-MAD-S 1.6 (48 atoms): 1,141 s on 8 vCPUs (AMD EPYC).", "r²SCAN+rVV10 climbing elastic band in our DFT code, with a search for lower electronic states at its top, 7 runs (48 atoms): 160 to 1,365 s each on 16 vCPUs (AMD EPYC, Intel Xeon).", "single points in our DFT code, with searches for lower electronic states, by r²SCAN+rVV10, rev-vdW-DF2, RPBE, 6 runs (1 to 48 atoms): 61 to 415 s each on 16 vCPUs (AMD EPYC, Intel Xeon).", "HSE06+rVV10 single point in our DFT code, started from r²SCAN+rVV10's, with searches for lower electronic states, 4 runs (48 atoms): 18 to 23 s each on one H100.", "single points in our DFT code, with searches for lower electronic states, by r²SCAN+rVV10 (47 atoms): 89 s on 16 vCPUs (Intel Xeon).", "HSE06+rVV10 single point in our DFT code, started from r²SCAN+rVV10's, with searches for lower electronic states, 2 runs (1 to 47 atoms): 17 s each on one H200.", "r²SCAN+rVV10 relaxation of the solid metal in our DFT code (2 atoms): 21 s on 8 vCPUs (AMD EPYC)."]}